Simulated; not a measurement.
{"formula": "Na3TmI6", "space_group": "C2", "property": "band gap", "method": {"name": "HSE06, without phonons or spin–orbit coupling, but for the values that name the coupling", "program": "our DFT code"}, "notes": ["Real 4f levels can lie within the gap, and absorb light below it.", "Coordinates of k are in the reciprocal axes of the conventional cell.", "The remaining notes are on the crystal's structure and ground state.", "Tm is calculated as trivalent, with its 4f electrons held in the core, so their moment and levels are left out. Its PAW file is pslibrary's, regenerated with an added f projector that was set by agreement with VASP.", "Tm's empty 4f level may really lie below the conduction band, and narrow the gap.", "The ground state's values with spin–orbit coupling are our DFT code's without it, plus the changes that VASP finds in r²SCAN, since our DFT code can't add it with our PAW files that hold 4f electrons in the core."], "caution": "The crystal's structure or ground state is in some doubt; see the notes after the results.", "values": {"band_gap_eV": 4.44, "gap_type": "indirect", "valence_top_at": "Γ", "conduction_bottom_at": "zone-boundary point k = (0, 1, 0)", "least_direct_gap_eV": 4.5, "least_direct_gap_at": "zone-boundary point k = (0, 1, 0)", "band_gap_with_spin_orbit_eV": 4.09, "least_direct_gap_with_spin_orbit_eV": 4.32}, "structure": {"cell": {"a": 7.726, "b": 13.296, "c": 7.668, "beta": 110.12}, "sites": [["Na", "2a", 0, 0, 0], ["Na", "2a", 0, 0.3353, 0], ["Na", "2b", 0, 0.8394, 0.5], ["Tm", "2a", 0, 0.6672, 0], ["I", "4c", 0.242, 0.8249, 0.2457], ["I", "4c", 0.2341, 0.6673, 0.7596], ["I", "4c", 0.2413, 0.5098, 0.2455]], "relaxed_in": "r²SCAN+rVV10", "starting_structure": "a guess, made by putting other elements into another crystal's structure, and relaxing or resizing it with learned potentials"}, "ground_state": {"method": "r²SCAN+rVV10", "program": "our DFT code", "energy_above_hull_meV_per_atom": 11, "band_gap_eV": 3.85, "band_gap_with_spin_orbit_eV": 3.5, "magnetic_order_without_4f_moments": "none"}, "notes_on_the_results": {"notes": ["The gap with spin–orbit coupling is HSE06's, less the 0.35 eV that the coupling takes from the gap in VASP's r²SCAN on this structure. That is only an estimate, and may be too wide, since VASP's band edges weren't searched for. The least direct gap with it is estimated in the same way. The coupling can't be added in our DFT code, since our PAW files with 4f electrons in the core are only scalar-relativistic.", "The remaining notes are on the crystal's structure and ground state.", "The ground state's band edges weren't searched for again with spin–orbit coupling, so its gap with that may be too wide."], "on_the_method": {"known_error": "In our tests on ten ionic halides to which it gave 4 to 6 eV, HSE06 was 1.1 to 2.6 eV narrower than the measured band gap."}}, "run_times": {"this_property": ["Our DFT code, HSE06 single point with band energies (10 atoms, 20 k-points, bands at 4 k-points): 1.7 min on 16 vCPUs (Intel Xeon)."]}}